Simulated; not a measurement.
{"formula": "SrMgF4", "space_group": "P2_1", "property": "the gap and the moments in a hybrid functional", "method": {"name": "a hybrid functional, starting from the crystal as relaxed in r²SCAN", "program": "dft", "settings": {"hybrid": "r2SCANh"}, "run_in": "r²SCANh", "as_run": ["The DFT code calculated the crystal as relaxed in r²SCAN, with no atom moved, in r²SCANh, which has 10% exact exchange at every range, with the rest of exchange and correlation from r²SCAN."], "in_general": "Bands and any moments are made self-consistent in the hybrid from the ground state's magnetic order, with atoms held and without spin–orbit coupling. The less a crystal screens, the more exact exchange it needs. In our tests against 125 nonmagnetic solids' measured gaps, HSE06 was mostly nearer where PBE0 gave under 5 eV, which averaged 0.5 too wide. PBE0 was nearer above. Beyond 6.5 eV both fell short. The DFT code gives the levels and the moments, and our own scripts find the band edges among them."}, "notes": ["The DFT code calculated the crystal as relaxed in r²SCAN, with no atom moved, in r²SCANh, which has 10% exact exchange at every range, with the rest of exchange and correlation from r²SCAN."], "values": {"band_gap_by_r²SCANh_in_eV": 8.76}, "structure": {"cell": {"a": 7.473, "b": 16.888, "c": 7.801, "beta": 105}, "sites": [["Sr", "2a", 0.1576, 0, 0.1632], ["Sr", "2a", 0.1521, 0.67, 0.6604], ["Sr", "2a", 0.1681, 0.3349, 0.6652], ["Sr", "2a", 0.1821, 0.6799, 0.1679], ["Sr", "2a", 0.2151, 0.0187, 0.683], ["Sr", "2a", 0.2318, 0.3542, 0.1828], ["Mg", "2a", 0.3263, 0.8596, 0.4563], ["Mg", "2a", 0.3262, 0.8571, 0.9559], ["Mg", "2a", 0.3319, 0.1936, 0.9598], ["Mg", "2a", 0.3387, 0.1927, 0.4557], ["Mg", "2a", 0.3383, 0.5245, 0.4621], ["Mg", "2a", 0.3428, 0.5251, 0.9584], ["F", "2a", 0.0892, 0.9198, 0.8712], ["F", "2a", 0.0958, 0.5839, 0.3864], ["F", "2a", 0.0984, 0.9248, 0.4287], ["F", "2a", 0.1006, 0.2591, 0.9276], ["F", "2a", 0.113, 0.2598, 0.3744], ["F", "2a", 0.1118, 0.5888, 0.9134], ["F", "2a", 0.16, 0.7656, 0.4276], ["F", "2a", 0.171, 0.1002, 0.4007], ["F", "2a", 0.172, 0.4334, 0.9029], ["F", "2a", 0.177, 0.0989, 0.9388], ["F", "2a", 0.2124, 0.4256, 0.446], ["F", "2a", 0.2091, 0.756, 0.9098], ["F", "2a", 0.275, 0.1906, 0.6921], ["F", "2a", 0.2763, 0.859, 0.1942], ["F", "2a", 0.3372, 0.5467, 0.7099], ["F", "2a", 0.3495, 0.507, 0.2118], ["F", "2a", 0.3821, 0.8705, 0.7192], ["F", "2a", 0.3841, 0.2072, 0.2193], ["F", "2a", 0.4206, 0.9723, 0.4557], ["F", "2a", 0.4237, 0.9681, 0.0051], ["F", "2a", 0.4312, 0.3054, 0.9497], ["F", "2a", 0.4344, 0.634, 0.4464], ["F", "2a", 0.4515, 0.2982, 0.5249], ["F", "2a", 0.4521, 0.63, 0.0381]], "relaxed_in": "r²SCAN", "starting_structure": "a measured one from the Crystallography Open Database"}, "notes_on_the_results": {"notes": ["Band gap (r²SCANh): 8.76 eV, direct, at Γ. r²SCAN's own gap is 7.72 eV, and direct."]}, "run_times": {"this_calculation": ["r²SCANh single point with band energies (72 atoms, 6 k-points, bands at 6 k-points): 3.4 min on 32 vCPUs (Intel Xeon)."]}}